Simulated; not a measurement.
{"formula": "Sc3Al", "space_group": "Pm-3m", "property": "plasma frequency and Fermi velocity", "method": {"name": "r²SCAN", "program": "The DFT code and BoltzTraP2 26.3.1", "known_error": "In our tests on 28 metals, its plasma frequencies missed the measured ones by 13% in the median and were mostly too high, most of all in the magnets Fe and FeSn, at 1.7 and 2.6 times the measured."}, "notes": ["BoltzTraP2 interpolated the bands from 231 irreducible k-points. The sums over the Fermi surface are at 300 K, without spin–orbit coupling. The plasma frequency is Drude's, unscreened. All electrons are taken to have one mean free path λ, which isn't calculated. Correlations that make electrons heavier are left out.", "These are the figures of the magnetic order that is given, and can change much with that order.", "The remaining notes are on the crystal's structure and ground state.", "r²SCAN can give a metal moments that are too large, or that the real one lacks, and can choose the wrong order."], "caution": "The crystal's structure or ground state is in some doubt; see the notes after the results.", "structure": {"cell": {"a": 4.441}, "sites": [["Sc", "3c", 0, 0.5, 0.5], ["Al", "1a", 0, 0, 0]], "relaxed_in": "r²SCAN", "starting_structure": "a calculated one from the Open Quantum Materials Database"}, "values": {"plasma_frequency_eV": 2.94, "rms_fermi_velocity_1e5_m_per_s": 3.09, "resistivity_times_mean_free_path_1e-16_ohm_m2": 19.2, "spin_polarisation_of_current_percent": 16}, "ground_state": {"method": "r²SCAN", "program": "dft", "energy_above_hull_meV_per_atom": 35, "magnetic_order": "ferromagnetic", "kind_of_order_is_decided_in_this_method": false}, "notes_on_the_results": {"notes": ["The mean plasma frequency is 2.24 eV for the majority spin and 1.90 eV for the minority spin, which add in squares. In these sums the two spins have 0.58 and 0.17 states per eV and atom, with root-mean-square velocities of 2.68 and 4.19 × 10⁵ m/s. With one relaxation time, the current's spin polarisation is 16%, in favour of the majority spin.", "The remaining notes are on the crystal's structure and ground state.", "The crystal lies 35 meV per atom above another structure of this formula, one from the Materials Project in space group P6_3/mmc.", "The magnetic order is undecided, since the lowest states are too close to rank with confidence."]}, "run_times": {"this_property": ["r²SCAN single point with band energies, 2 runs (4 atoms, 3,456 k-points, spin-polarised): 23 s (bands at 44 k-points) and 26 s (bands at 110 k-points) on 4 vCPUs (Intel Xeon).", "r²SCAN single point with band energies, 3 runs (4 atoms, 3,456 k-points, spin-polarised): from 9 s to 25 s (both of those: bands at 320 k-points) on 16 vCPUs, summing to 46 s.", "BoltzTraP2, band interpolation and Boltzmann transport, 3 runs (4 atoms, 9 bands): from 5 s (44 irreducible k-points) to 6 s (231 irreducible k-points) on 4 vCPUs (AMD EPYC), summing to 17 s.", "Together these used 17 vCPU-minutes."]}}